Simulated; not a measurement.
{"film": "amorphous InGaZnO₄", "defect": "an oxygen vacancy", "method": "Plane-wave PAW DFT in VASP 6.6.1, with the potentials In_d, Ga_d_GW, Zn, O and H, at 450 eV, in a periodic amorphous cell of about 72 metal atoms, made self-consistent at the one k-point (¼, ¼, ¼). Each run begins with a rough one in PBEsol, which in a charged cell gives a BRMIX warning, as it starts from neutral atoms. Every run is a single point at a structure that r²SCAN relaxed in our DFT code, in a cell that a learned potential had quenched. A defect's structure is a minimum from a search about one site. It needn't be the lowest there, nor its charge the stable one. The cell has one defect for about 100 O, and a uniform background cancels any charge. Its O are matched to the perfect film's by the least movement, which also names any vacant site, and a distance from the defect is from the nearest of that site and its H. r²SCAN and LAK are meta-GGAs, and HSE06 is a screened hybrid. A quadrupole coupling, as NMR sees it, is C_Q = eQV_zz/h, where V_zz is the largest principal value in size of the electric field gradient at the nucleus, with the atoms at rest and no spin. η is that tensor's asymmetry, from 0 to 1, and near 1 the sign of C_Q means little. Q is 2.85783 for ²H, −25.58 for ¹⁷O, 772 for ¹¹⁵In, 107 for ⁷¹Ga and 122 for ⁶⁷Zn, in mb (Pyykkö, Mol. Phys. 116, 1328, 2018), the last good to 8%. The cores are frozen, so their polarisation is left out. The atoms described are any H, any hydroxyl's O, the nearest metal to any H on metal and, where electrons are trapped, the nearby metal or pair of metals whose spheres gain most s electrons in r²SCAN. Beside an H, those must also match the metals that hold the electrons in our DFT code. If that leaves no O or no metal, the most changed one is added, which is that within 4 Å whose 1s level the defect moves most, up or down. In, Ga and Zn count as bonded to O within 2.65, 2.35 and 2.5 Å, and to H within 2.45, 2.2 and 2.25, and H to O within 1.3.", "film's_making": "The film is modelled by 8 cubic, periodic and stoichiometric cells of 168 atoms, with no surface and no hydrogen of their own. A learned potential cooled each from a melt, at 10 K/ps from 1,900 to 700 K, at no pressure. r²SCAN relaxed the cells to zero pressure, though a cube keeps a shear stress of about 1 GPa, and aged them: it put a vacancy (neutral, and +2) or a proton at each O, or a hydride beside each metal atom, relaxed, undid that and relaxed again, and kept any form that was over 0.04 eV lower with no O–O or metal–metal bond. A wider search can still find lower ones. A sputtered or ALD film isn't made so, and its structure may differ.", "known_errors": "Against PySCF's r²SCAN with all electrons in 11 small molecules, the gradients at In, Ga and Zn were on average 10 to 12% too small with the usual potentials, and 2 to 4% with semicore ones, which free the next s and p shells. With either they were about 4% too small at O, and 3% too large at H. In four cells of amorphous InGaZnO₄, semicore potentials raised In's by 10%, Ga's by 9% and Zn's by 4%. No value here is corrected for that. In five defects' cells with the usual potentials, a cutoff of 600 eV or four k-points moved an element's in r²SCAN by under 1% on average. No larger cell was tried, and no second code has repeated a film.", "lab_check": "Against seven measured couplings of Zn, Ga and O in crystalline oxides and hydroxides, r²SCAN's median miss was 20%, which misses our bar of 15%, LAK's 20% and HSE06's 18%. r²SCAN's were 20 to 26% too small at three Ga, 43% at the one Zn, and up to 17% too large at three O. With semicore potentials, which we tried afterwards, its median miss was 18%. We found none at In or H, or in a film.", "series": "Quadrupole couplings: oxygen vacancies in amorphous InGaZnO₄", "cell": {"name": "cell 7, site 140", "atoms_with_no_defect": "In24 Ga24 Zn24 O96", "side_Å": 12.85, "film's_density_g/cm³": 5.84}, "charge": "0", "metals_about_the_vacant_site_in_the_perfect_film": "In2Ga", "atoms_within_4_Å_of_the_defect_or_described_below,_by_their_numbers_in_this_cell,_xyz_in_Å": "the vacant site: 0.00 0.00 0.00; In 13: -0.23 1.14 -0.80; Ga 27: 1.58 -0.45 0.49; In 19: -1.31 -1.26 1.25; O 143: 0.92 -1.89 1.58; O 72: -1.08 0.34 -2.59; O 122: -1.95 2.06 0.15; O 150: -1.78 -2.25 -0.54; O 166: 2.83 -0.99 -0.77; O 102: 2.66 0.62 1.54; O 153: 1.25 2.81 0.64; O 76: 1.03 2.32 -1.97; O 139: -1.05 -0.43 3.11; Ga 33: -3.50 1.05 0.14; O 158: 0.62 -2.19 -2.87; O 165: -3.40 -0.41 1.37; Ga 32: 0.03 -0.63 -3.67; O 146: -3.64 0.03 -1.41; Ga 45: 3.12 2.30 0.64", "nuclei": [{"nucleus": "¹⁷O of atom 150", "is": "the most changed O within 4 Å", "neighbours_(and_how_many_O_each_metal_has)": "Ga at 1.87 Å (4 O), Ga at 1.92 Å (5 O), In at 2.09 Å (5 O)", "from_the_defect_Å": 2.91, "in_the_perfect_film": "Ga at 1.84 Å (4 O), Ga at 1.89 Å (5 O), In at 2.14 Å (6 O)", "moved_from_there_Å": 0.08, "in_the_perfect_film_in_r²SCAN": {"C_Q_MHz": 3.84, "η": 0.71}, "C_Q_MHz": {"r²SCAN": 4.36, "LAK": 4.09, "HSE06": 4.52}, "η": {"r²SCAN": 0.2, "LAK": 0.22, "HSE06": 0.2}}, {"nucleus": "¹¹⁵In of atom 13", "is": "a metal with a share of the trapped electrons", "neighbours": "O at 2.09, 2.13 and 2.17 Å; nearest metal Ga at 2.73 Å", "from_the_defect_Å": 1.41, "in_the_perfect_film": "O at 2.06, 2.06, 2.09 and 2.10 Å; nearest metal Ga at 3.21 Å", "moved_from_there_Å": 0.79, "s_electrons_gained_in_r²SCAN": 0.09, "in_the_perfect_film_in_r²SCAN": {"C_Q_MHz": 178, "η": 0.99}, "C_Q_MHz": {"r²SCAN": -197, "LAK": -208, "HSE06": -211}, "η": {"r²SCAN": 0.65, "LAK": 0.6, "HSE06": 0.62}}, {"nucleus": "⁷¹Ga of atom 27", "is": "a metal with a share of the trapped electrons", "neighbours": "O at 1.85, 1.86 and 1.93 Å; nearest metal In at 2.73 Å", "from_the_defect_Å": 1.71, "in_the_perfect_film": "O at 1.82, 1.83, 1.85 and 1.91 Å; nearest metal In at 3.09 Å", "moved_from_there_Å": 0.12, "s_electrons_gained_in_r²SCAN": 0.07, "in_the_perfect_film_in_r²SCAN": {"C_Q_MHz": -15.8, "η": 0.94}, "C_Q_MHz": {"r²SCAN": 8.9, "LAK": -9.3, "HSE06": 9.4}, "η": {"r²SCAN": 0.86, "LAK": 1.0, "HSE06": 0.86}}], "other_atoms_within_4_Å": {"columns": "the atom (and its neighbours), its distance from the defect in Å, C_Q in MHz in the perfect film in r²SCAN, the same here in r²SCAN, LAK and HSE06, and η here in r²SCAN", "rows": ["In 19 (5 O, was 6 O) 2.21 311 -301 -298 -323 0.54", "O 143 (InGa2Zn) 2.63 4.33 -4.15 -3.93 -4.29 0.70", "O 72 (InGaZn) 2.82 5.18 5.25 4.84 5.49 0.24", "O 122 (InGa2) 2.84 7.09 6.96 6.58 7.20 0.03", "O 166 (In2Ga) 3.09 5.21 5.17 4.72 5.48 0.38", "O 102 (InGa2) 3.14 5.18 5.05 4.70 5.30 0.51", "O 153 (In2Ga) 3.15 3.98 2.49 2.32 2.65 0.14", "O 76 (In3) 3.21 4.79 4.69 4.20 5.04 0.87", "O 139 (In2Zn) 3.31 4.74 4.95 4.55 5.22 0.33", "Ga 33 (4 O) 3.66 -9.8 10.2 10.2 10.7 0.41", "O 158 (InGaZn) 3.66 5.85 5.68 5.21 5.94 0.64", "O 165 (In2GaZn) 3.69 2.90 2.87 2.76 2.96 0.72", "Ga 32 (4 O) 3.72 -12.5 9.4 9.3 9.9 0.89", "O 146 (Ga2Zn) 3.91 5.05 5.05 4.72 5.21 0.85", "Ga 45 (5 O) 3.93 15.4 15.0 15.0 15.6 0.07"]}, "run_times": ["r²SCAN ground state, with core levels and field gradients, in VASP, 2 runs (167 to 168 atoms): 541 to 626 s each on 16 vCPUs (AMD EPYC).", "LAK ground state, with core levels and field gradients, in VASP (167 atoms): 1,091 s on 16 vCPUs (AMD EPYC).", "HSE06 ground state, with core levels and field gradients, in VASP (167 atoms): 3,086 s on 16 vCPUs (AMD EPYC)."]}